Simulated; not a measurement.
{"formula": "LuCr4Al8", "space_group": "I4/mmm", "property": "plasma frequency and Fermi velocity", "method": {"name": "r²SCAN", "program": "The DFT code and BoltzTraP2 26.3.1", "known_error": "In our tests on 28 metals, its plasma frequencies missed the measured ones by 13% in the median and were mostly too high, most of all in the magnets Fe and FeSn, at 1.7 and 2.6 times the measured."}, "notes": ["BoltzTraP2 interpolated the bands from 357 irreducible k-points. The sums over the Fermi surface are at 300 K, without spin–orbit coupling. The plasma frequency is Drude's, unscreened. All electrons are taken to have one mean free path λ, which isn't calculated. Correlations that make electrons heavier are left out.", "These are the figures of the magnetic order that is given, and can change much with that order.", "The remaining notes are on the crystal's structure and ground state.", "r²SCAN puts the magnetic metals Cr, Fe and Co too low in energy beside many of their compounds, so one that has been made can seem unstable, most of all where that element is among its competing phases.", "r²SCAN can give a metal moments that are too large, or that the real one lacks, and can choose the wrong order."], "values": {"plasma_frequency_eV": 2.23, "rms_fermi_velocity_1e5_m_per_s": 3.17, "resistivity_times_mean_free_path_1e-16_ohm_m2": 33.4, "lowest_plasma_frequency_eV": 1.58, "highest_plasma_frequency_eV": 2.49, "resistivity_times_mean_free_path_along_best_axis_1e-16_ohm_m2": 27.2, "resistivity_times_mean_free_path_along_worst_axis_1e-16_ohm_m2": 61.4}, "structure": {"cell": {"a": 8.958, "c": 5.175}, "sites": [["Lu", "2a", 0, 0, 0], ["Cr", "8f", 0.25, 0.25, 0.25], ["Al", "8i", 0.3475, 0, 0], ["Al", "8j", 0.2759, 0.5, 0]], "relaxed_in": "r²SCAN", "starting_structure": "a calculated one from the Materials Project"}, "ground_state": {"method": "r²SCAN", "program": "dft", "energy_above_hull_meV_per_atom": 8, "magnetic_order": "antiferromagnetic"}, "notes_on_the_results": {"notes": ["The plasma frequency is 2.49 eV in the ab plane and 1.58 along c, with a root mean square of 2.23. On their own k-mesh, these sums have 0.30 states per eV and atom at the Fermi level.", "The resistivity times λ is 27.2 × 10⁻¹⁶ Ω m² in the ab plane and 61.4 along c, with a harmonic mean of 33.4."]}, "run_times": {"this_property": ["r²SCAN single point with band energies, 7 runs (26 atoms, 250 k-points, spin-polarised): from 22 s (bands at 30 k-points) to 89 s (bands at 320 k-points) on 16 vCPUs (AMD EPYC), summing to 6.8 min.", "BoltzTraP2, band interpolation and Boltzmann transport, 4 runs (26 atoms, 14 bands): from 3 s (64 irreducible k-points) to 7 s (357 irreducible k-points) on 4 vCPUs (Intel Xeon), summing to 19 s.", "Together these used 1.8 vCPU-hours."]}}